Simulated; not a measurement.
{"material": "amorphous Ge₂₀Sb₂₀Si₁₄Te₄₆", "nominal_atomic_percent": {"Ge": 20.0, "Sb": 20.0, "Si": 14.0, "Te": 46.0}, "how_its_cells_were_made": "A learned potential (a NEP) cooled 6 melts of about 100 atoms (starting temperature 1200 K) at 0.7 K/ps, under 0.3 GPa, and another, PET-MAD, annealed them. VASP, in r²SCAN+rVV10 without spin, then relaxed each glass's atoms and volume at 0 K. The melts were cooled under a load, which was chosen to bring six trial glasses near their measured densities. So fast a quench leaves more disorder than a real glass has, and the composition may really crystallise or unmix.", "cell": "Number 3 of 6. One cell's values scatter about the glass's.", "atoms_in_the_cell": {"Ge": 20, "Sb": 20, "Si": 14, "Te": 46}, "structure": {"method": "A learned potential's quench, last relaxed in r²SCAN+rVV10 by our DFT code.", "cubic_cell_side_angstrom": 14.828, "positions_angstrom": {"Ge": [[3.78, 12.5, 12.87], [3.38, 1.71, 3.94], [5.58, 9.24, 13.87], [6.07, 0.97, 10.65], [6.02, 8.78, 1.45], [7.08, 5.53, 6.06], [9.64, 12.25, 8.33], [0.96, 1.71, 4.7], [2.9, 6.94, 2.44], [11.1, 3.05, 0.26], [5.98, 11.29, 12.57], [1.96, 7.43, 0.24], [6.85, 0.13, 12.88], [1.84, 12.84, 11.21], [3.3, 1.54, 12.17], [11.06, 9.75, 10.44], [10.68, 12.68, 3.58], [9.14, 11.22, 10.48], [7.67, 1.89, 4.14], [1.77, 6.19, 10.93]], "Sb": [[4.46, 5.33, 5.61], [8.88, 4.53, 1.29], [0.82, 2.01, 13.07], [9.39, 10.45, 0.23], [13.23, 11.3, 9.72], [1.31, 13.66, 4.08], [11.83, 13.66, 8.65], [8.65, 11.15, 4.54], [11.66, 8.83, 3.81], [6.88, 7.88, 10.09], [10.3, 0.15, 10.75], [14.27, 7.71, 3.39], [14.66, 0.34, 10.96], [0.46, 8.68, 10.97], [0.97, 14.56, 0.12], [12.33, 1.62, 12.14], [10.09, 12.67, 12.48], [10.8, 6.57, 12.87], [4.45, 4.72, 8.52], [2.94, 9.18, 13.39]], "Si": [[12.27, 10.38, 5.85], [7.63, 12.78, 13.42], [6.82, 10.51, 10.46], [2.97, 8.91, 3.9], [1.8, 4.86, 3.0], [8.1, 1.51, 14.41], [12.16, 2.28, 6.44], [10.09, 10.59, 6.68], [14.18, 2.42, 3.02], [13.9, 9.97, 7.52], [9.69, 8.32, 7.12], [1.12, 10.49, 6.4], [13.0, 3.47, 10.39], [7.56, 13.29, 7.8]], "Te": [[5.23, 3.28, 11.68], [4.01, 7.29, 9.66], [5.18, 2.58, 5.66], [2.91, 8.65, 6.42], [2.26, 10.52, 9.75], [8.52, 8.36, 1.92], [5.05, 10.21, 3.42], [12.82, 12.74, 5.14], [6.65, 2.24, 1.48], [3.67, 0.04, 10.02], [1.33, 4.45, 5.43], [11.74, 11.48, 1.5], [13.28, 5.5, 11.91], [11.48, 3.88, 8.33], [3.92, 14.12, 3.2], [10.11, 7.48, 9.5], [5.33, 6.28, 1.82], [2.32, 5.42, 13.45], [7.28, 4.56, 8.52], [11.31, 6.11, 0.74], [7.51, 12.46, 1.1], [13.47, 0.42, 1.65], [7.17, 13.43, 5.31], [1.89, 12.85, 6.75], [10.19, 0.32, 0.22], [14.3, 1.01, 6.78], [14.4, 12.92, 13.1], [14.11, 7.68, 8.52], [12.31, 3.58, 4.25], [3.26, 3.17, 1.8], [0.77, 10.33, 3.73], [7.5, 0.94, 8.46], [8.86, 4.39, 4.48], [7.31, 8.12, 6.34], [10.24, 0.49, 3.26], [14.54, 4.51, 1.58], [0.59, 3.2, 9.79], [10.16, 0.72, 6.18], [9.01, 3.61, 13.26], [14.35, 8.34, 0.65], [5.73, 11.68, 8.47], [11.9, 9.16, 12.87], [7.16, 7.39, 12.87], [4.5, 14.82, 14.07], [2.98, 11.39, 0.27], [11.37, 6.9, 5.9]]}}, "density": {"method": "The volume that VASP's r²SCAN+rVV10 gave after the learned potential's quench.", "known_error": "It was about 4% under the measured density in 32 chalcogenide glasses and films.", "g_per_cm3": 5.17}, "thermal_conductivity": {"method": "Calculated by the harmonic theory of Allen and Feldman, in r²SCAN+rVV10 without spin, by our plane-wave PAW DFT code. That relaxed the cell's atoms again at its volume, to 0.003 eV/Å, and found its force constants by perturbation theory, at 300 eV and Γ. They were interpolated to 4×4×4 wavevectors, with the long-ranged forces of the Born charges. A mode's diffusivity sums its couplings to the others by the heat flux, and we gave that sum's delta function a Gaussian's standard deviation of 0.33 meV, which is four spacings of the lower half of the modes. The modes have Bose–Einstein statistics, and the structure is frozen at every temperature. Anharmonicity, the long free paths of sound waves, any electrons' heat and a film's interfaces are left out.", "known_error": "It usually reads low, and it failed its check on changes. For about 35 chalcogenide glasses and films at room temperature, it gave a median of about 0.75 of the measured value, and 0.6 to 1.15 for eight in ten. Most bulk selenides read about 0.7, as did Ge₂Sb₂Te₅, the best-measured film, while one laboratory's films and two Te-rich glasses mostly read high. It followed the changes among bulk Ge–Ga–Se glasses, but among like tellurides it did worse than assuming none. Other temperatures are unchecked, and many such glasses soften or crystallise below 600 K.", "at_300_k_w_per_m_k": 0.135, "along_x_y_and_z_at_300_k_w_per_m_k": [0.141, 0.137, 0.127], "by_temperature_w_per_m_k": {"100 K": 0.126, "150 K": 0.131, "200 K": 0.133, "250 K": 0.134, "300 K": 0.135, "400 K": 0.135, "500 K": 0.135, "600 K": 0.136}}, "dielectric_response": {"method": "Perturbation theory in r²SCAN+rVV10 by our DFT code, on one shifted k-point, with the ions' part from the harmonic modes at Γ. One soft mode can dominate that part in a cell.", "known_error": "These weren't checked against measurements, and defect levels in a quenched cell's gap can inflate them. In 99 chalcogenide cells the electronic constant was a median 6% above that of a method in VASP, and the static one 9%. In this cell, the program warned that the k-points may be too few for this response.", "electronic_dielectric_constant": 15.3, "static_dielectric_constant": 23.1, "mean_born_charges_e": {"Ge": 1.39, "Sb": 1.15, "Si": 1.38, "Te": -1.52}}, "run_times": ["r²SCAN+rVV10 relaxation, perturbation theory with a field and Allen–Feldman sums in our DFT code (100 atoms): 1,060 s on 16 vCPUs (AMD EPYC)."]}